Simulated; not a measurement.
{"formula": "Y3Zn4In2", "space_group": "C2/m", "property": "electric field gradients and quadrupole couplings", "method": {"name": "r²SCAN", "program": "dft", "known_error": "In our tests on 74 crystals, none a known magnet or with a U, 83 quadrupole couplings lay typically 10% from the measured ones, but small ones can be far off, and in four salts with nearly degenerate d orbitals Fe's Mössbauer splittings were mostly 1.6 to 3 times too large."}, "notes": ["The gradients are for atoms at rest. Vzz is the tensor's principal value of largest size. A coupling is the size of eQVzz/h, for the isotope's tabulated quadrupole moment Q (Stone, IAEA, INDC(NDS)-0833, 2021). A site's number counts its element's sites in the structure's order.", "Spin–orbit coupling is left out, which can move the gradients at and beside In. In our tests it moved some heavy elements' by next to nothing, and Bi's in Bi₂Se₃ by over half.", "The gradients are those of the magnetic state, whose order, uneven filling of the orbitals or slight distortion can give a site a gradient or an asymmetry that the structure's symmetry forbids. Where it makes a site's atoms differ, the largest is given. An NQR line leaves out the hyperfine field of that order, which would split it."], "caution": "Some of these results are doubtful; see the notes after them.", "values": {"sites": {"Y1": {"Vzz_1e21_V_per_m2": -3.9, "asymmetry": 0.51}, "Y2": {"Vzz_1e21_V_per_m2": -3.64, "asymmetry": 0.12}, "Zn1": {"Vzz_1e21_V_per_m2": 6.01, "asymmetry": 0.23, "isotope": "67Zn", "quadrupole_coupling_size_MHz": 17.7, "highest_NQR_line_MHz": 5.26}, "Zn2": {"Vzz_1e21_V_per_m2": 6.39, "asymmetry": 0.38, "isotope": "67Zn", "quadrupole_coupling_size_MHz": 18.8, "highest_NQR_line_MHz": 5.5}, "In": {"Vzz_1e21_V_per_m2": 10.1, "asymmetry": 0.02, "Vzz_axis": "at 87° to its shortest bond (to Zn)", "isotope": "115In", "quadrupole_coupling_size_MHz": 189, "highest_NQR_line_MHz": 31.6}}}, "structure": {"cell": {"a": 10.714, "b": 4.549, "c": 8.721, "beta": 113.11}, "sites": [["Y", "2a", 0, 0, 0], ["Y", "4i", 0.3375, 0, 0.325], ["Zn", "4i", 0.0684, 0, 0.4119], ["Zn", "4i", 0.2817, 0, 0.9592], ["In", "4i", 0.3822, 0, 0.7185]], "relaxed_in": "r²SCAN", "starting_structure": "a calculated one from the Alexandria database"}, "ground_state": {"method": "r²SCAN", "program": "dft", "energy_above_hull_meV_per_atom": 33, "magnetic_order": "ferromagnetic", "kind_of_order_is_decided_in_this_method": false}, "notes_on_the_results": {"notes": ["By Löwdin's projections, In's p orbital along the axis of Vzz holds 1.01 electrons, and the two across it 1.07 each on average. These counts move charge from anions to cations, so they compare only between sites with like neighbours, and to about 0.03 electron. In our tests an imbalance of under 0.2 electron followed the gradient poorly.", "At Y1, Y2, Zn1 and Zn2, a coarser mesh of k-points may change the gradient by up to a quarter, or by 0.04 × 10²¹ V/m² where it is small.", "The remaining notes are on the crystal's structure and ground state.", "The magnetic order is undecided, since the lowest states are too close to rank with confidence. DFT often gives a metal weak moments that the real one lacks, so this one's may not be real."]}, "run_times": {"this_property": ["r²SCAN single point with electric field gradients, 2 runs (9 atoms, spin-polarised): 78 s (980 k-points) and 2.9 min (2,268 k-points) on 16 vCPUs (AMD EPYC).", "r²SCAN single point (9 atoms, 480 k-points, spin-polarised): 62 s on 16 vCPUs (AMD EPYC).", "Together these used 83 vCPU-minutes."]}}